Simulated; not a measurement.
{"formula": "Be2FeF6", "space_group": "C2/c", "property": "electric field gradients and quadrupole couplings", "method": {"name": "r²SCAN+U (U = 2.5 eV on Fe)", "program": "dft", "known_error": "In our tests on 74 crystals, none a known magnet or with a U, 83 quadrupole couplings lay typically 10% from the measured ones, but small ones can be far off, and in four salts with nearly degenerate d orbitals Fe's Mössbauer splittings were mostly 1.6 to 3 times too large."}, "notes": ["The gradients are for atoms at rest. Vzz is the tensor's principal value of largest size. A coupling is the size of eQVzz/h, for the isotope's tabulated quadrupole moment Q (Stone, IAEA, INDC(NDS)-0833, 2021). A site's number counts its element's sites in the structure's order.", "The gradients are those of the magnetic state, whose order, uneven filling of the orbitals or slight distortion can give a site a gradient or an asymmetry that the structure's symmetry forbids. Where it makes a site's atoms differ, the largest is given. An NQR line leaves out the hyperfine field of that order, which would split it.", "The remaining notes are on the crystal's structure and ground state.", "In our tests on five chlorides and bromides, the gap in r²SCAN with a U was up to 1.5 eV too narrow. We have tested no fluoride, whose gap may be several eV too narrow.", "r²SCAN+U can choose the wrong magnetic order, or give one to a crystal that really has none."], "caution": "Some of these results are doubtful; see the notes after them.", "structure": {"cell": {"a": 9.456, "b": 8.967, "c": 5.156, "beta": 108.17}, "sites": [["Be", "8f", 0.1977, 0.0799, 0.2314], ["Fe", "4e", 0, 0.3889, 0.25], ["F", "8f", 0.1258, 0.4322, 0.6632], ["F", "8f", 0.1462, 0.2414, 0.1953], ["F", "8f", 0.144, 0.0061, 0.4576]], "relaxed_in": "r²SCAN+U (U = 2.5 eV on Fe)", "starting_structure": "a calculated one from the Alexandria database"}, "values": {"sites": {"Be": {"Vzz_1e21_V_per_m2": 0.189, "asymmetry": 0.82, "Vzz_axis": "at 88° to its shortest bond (to F)", "isotope": "9Be", "quadrupole_coupling_size_MHz": 0.242, "highest_NQR_line_MHz": 0.134}, "Fe": {"Vzz_1e21_V_per_m2": 20.4, "asymmetry": 0.22}, "F1": {"Vzz_1e21_V_per_m2": -6.56, "asymmetry": 0.81}, "F2": {"Vzz_1e21_V_per_m2": 9.38, "asymmetry": 0.26}, "F3": {"Vzz_1e21_V_per_m2": 10.3, "asymmetry": 0.18}}}, "ground_state": {"method": "r²SCAN+U", "program": "dft", "energy_above_hull_meV_per_atom": 26, "magnetic_order": "ferromagnetic", "kind_of_order_is_decided_in_this_method": false}, "notes_on_the_results": {"notes": ["Where the asymmetry is near 1, Vzz's sign and axis say little.", "The remaining notes are on the crystal's structure and ground state.", "The magnetic order is undecided, since the lowest states are too close to rank with confidence.", "The electrons with a U may settle in several states, and this is the lowest that a search found in this cell."]}, "run_times": {"this_property": ["r²SCAN+U single point with electric field gradients (18 atoms, 224 k-points, spin-polarised): 46 s on 16 vCPUs (Intel Xeon)."]}}